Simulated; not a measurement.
{"material": "β-In₀.₂₅Ga₁.₇₅O₃/β-Al₀.₇₅Ga₁.₂₅O₃ on β-Ga₂O₃(001)", "family": "junctions of β-Ga₂O₃'s alloys", "design": {"substrate": "beta-Ga2O3", "face": "001", "first": "beta-In0.25Ga1.75O3", "second": "beta-Al0.75Ga1.25O3"}, "junction": "β-In₀.₂₅Ga₁.₇₅O₃/β-Al₀.₇₅Ga₁.₂₅O₃ on β-Ga₂O₃(001)", "structure": "β-gallia", "substrate": "β-Ga₂O₃", "face": "(001)", "method": {"program": "dft", "version": "0.2.0 for most permittivities and relaxations of superlattices", "settings": "PAW at 520 eV. Each layer is relaxed in r²SCAN as a strained bulk crystal. Its band edges are those of a dielectric-dependent hybrid, which is PBE0 with its share of exact exchange set once to the inverse of the layer's electronic permittivity in r²SCAN. r²SCAN adds the shifts from a finer k-mesh and from spin–orbit coupling. The potentials at the atoms of an r²SCAN superlattice line up the two layers, whose middles are held while the interfaces relax, and the barriers are the mean of its two interfaces'."}, "check_against_measurements": {"summary": "The barrier for electrons was compared with 10 measured junctions of β-(Al,Ga)₂O₃ on β-Ga₂O₃ (Bhuiyan et al., 2020, 2021 and 2023; Wakabayashi et al., 2018), each a valence offset from photoemission plus measured gaps, with up to 52% Al, which was rounded to eighths. Its mean error was 0.07 eV in a value and 0.12 eV in a change between two junctions, but nine of the ten come from one laboratory and are uncertain by 0.15 to 0.2 eV, and four are on (100), which isn't offered here since its calculated value depends by up to 0.2 eV on where the alloy's cell is cut. The barrier for holes, on which the type of alignment rests, failed its check, and the face's effect, alloys with In or more Al, other substrates and the gaps are unchecked.", "properties": {"barrier for electrons": {"bar": "met", "least_change_taken_as_resolved": "0.2 eV"}}, "failed": {"barrier for holes": "an error in a change of 0.133 eV, against a bar of 0.06 and 0.125 for predicting no change"}}, "warnings": "An alloy is one small ordered cell, the interfaces are undoped, and the atoms don't vibrate. Whether a layer could be grown, or would relax its strain, separate or take another structure, is untested.", "definitions": "The barrier for electrons is the second layer's conduction edge less the first's, and that for holes is the first's valence edge less the second's. Of the four methods, the last is the result, and the only one that the check against measurements speaks of. The substrate only sets the lattice in the plane. Strain is positive under tension, against a lattice that in an alloy is interpolated linearly between calculated ones.", "barriers_from_the_first_layer_into_the_second_eV": {"r²SCAN": {"electrons": 0.735, "holes": -0.155}, "HSE06": {"electrons": 0.715, "holes": -0.137}, "dielectric-dependent hybrid": {"electrons": 0.815, "holes": 0.036}, "that hybrid with spin–orbit coupling": {"electrons": 0.815, "holes": 0.036}}, "calculated_alignment": "between straddling and staggered, as one barrier is under 0.1 eV", "layers": [{"material": "β-In₀.₂₅Ga₁.₇₅O₃", "is_an_ordered_model_of_an_alloy": true, "strains_along_the_cell_vectors_in_the_plane_percent": [-1.46, -1.52], "principal_strains_in_the_plane_percent": [-1.52, -1.46], "strain_along_the_growth_percent": 1.17, "mean_bonds_A": {"In–O": 2.132, "Ga–O": 1.998, "Ga–O in tetrahedra": 1.841}, "electronic_permittivity_r2scan": 3.8, "share_of_exact_exchange": 0.263, "orbitals_of_the_edges_r2scan": {"valence": {"O 2p": 0.981, "Ga 4p": 0.006, "Ga 3d": 0.006}, "conduction": {"O 2s": 0.312, "O 2p": 0.015, "In 5s": 0.109, "Ga 4s": 0.548, "Ga 4p": 0.015}}, "gap_eV": {"r²SCAN": 2.886, "HSE06": 4.015, "dielectric-dependent hybrid": 4.862, "that hybrid with spin–orbit coupling": 4.863}, "structure_before_relaxing_A": {"symbols": ["O", "O", "O", "O", "O", "O", "O", "O", "O", "O", "O", "O", "In", "Ga", "Ga", "Ga", "Ga", "Ga", "Ga", "Ga"], "cell": [[12.254, 0.0, 0.0], [0.0, 3.039, 0.0], [-1.362959, 0.0, 5.754953]], "positions": [[1.871985, 0.0, 0.633045], [7.998985, 1.5195, 0.633045], [5.727704, 0.0, 1.479023], [11.854704, 1.5195, 1.479023], [9.538445, 0.0, 2.514914], [3.411445, 1.5195, 2.514914], [1.352596, 0.0, 3.240038], [7.479596, 1.5195, 3.240038], [5.163338, 0.0, 4.27593], [-0.963662, 1.5195, 4.27593], [9.019057, 0.0, 5.121908], [2.892057, 1.5195, 5.121908], [7.659671, 0.0, 1.807055], [1.532671, 1.5195, 1.807055], [3.23137, 0.0, 3.947898], [9.35837, 1.5195, 3.947898], [10.871733, 0.0, 1.179765], [4.744733, 1.5195, 1.179765], [0.019308, 0.0, 4.575187], [6.146308, 1.5195, 4.575187]]}, "structure_after_relaxing_A": {"symbols": ["O", "O", "O", "O", "O", "O", "O", "O", "O", "O", "O", "O", "In", "Ga", "Ga", "Ga", "Ga", "Ga", "Ga", "Ga"], "cell": [[12.254, 0.0, 0.0], [0.0, 3.039, 0.0], [-1.348804, 0.0, 5.770142]], "positions": [[1.914232, -0.0, 0.655582], [8.081377, 1.5195, 0.494551], [5.555045, -0.0, 1.369079], [11.887179, 1.5195, 1.488186], [9.664921, 0.0, 2.616802], [3.373183, 1.5195, 2.511165], [1.341312, -0.0, 3.234414], [7.525289, 1.5195, 3.375339], [5.130381, -0.0, 4.235739], [-0.883006, 1.5195, 4.35643], [9.134903, -0.0, 5.192233], [2.839735, 1.5195, 5.059643], [7.617232, -0.0, 1.838399], [1.504669, 1.5195, 1.83345], [3.221014, 0.0, 3.899001], [9.467728, 1.5195, 4.037418], [10.899657, -0.0, 1.215373], [4.568241, 1.5195, 1.082777], [0.099043, -0.0, 4.63752], [6.109826, 1.5195, 4.568321]]}}, {"material": "β-Al₀.₇₅Ga₁.₂₅O₃", "is_an_ordered_model_of_an_alloy": true, "strains_along_the_cell_vectors_in_the_plane_percent": [1.39, 1.6], "principal_strains_in_the_plane_percent": [1.39, 1.6], "strain_along_the_growth_percent": -0.91, "mean_bonds_A": {"Al–O": 1.951, "Ga–O": 2.001, "Ga–O in tetrahedra": 1.852}, "electronic_permittivity_r2scan": 3.47, "share_of_exact_exchange": 0.288, "orbitals_of_the_edges_r2scan": {"valence": {"O 2p": 0.985, "Ga 3d": 0.01}, "conduction": {"O 2s": 0.305, "O 2p": 0.051, "Al 3s": 0.136, "Ga 4s": 0.499, "Ga 4p": 0.007}}, "gap_eV": {"r²SCAN": 3.466, "HSE06": 4.593, "dielectric-dependent hybrid": 5.713, "that hybrid with spin–orbit coupling": 5.714}, "structure_before_relaxing_A": {"symbols": ["O", "O", "O", "O", "O", "O", "O", "O", "O", "O", "O", "O", "Al", "Al", "Al", "Ga", "Ga", "Ga", "Ga", "Ga"], "cell": [[12.254, 0.0, 0.0], [0.0, 3.039, 0.0], [-1.366191, 0.0, 5.520521]], "positions": [[1.871629, 0.0, 0.607257], [7.998629, 1.5195, 0.607257], [5.726873, 0.0, 1.418774], [11.853873, 1.5195, 1.418774], [9.537033, 0.0, 2.412468], [3.410033, 1.5195, 2.412468], [1.350777, 0.0, 3.108053], [7.477777, 1.5195, 3.108053], [5.160936, 0.0, 4.101747], [-0.966064, 1.5195, 4.101747], [9.01618, 0.0, 4.913264], [2.88918, 1.5195, 4.913264], [7.658656, 0.0, 1.733444], [1.531656, 1.5195, 1.733444], [3.229153, 0.0, 3.787077], [9.356153, 1.5195, 3.787077], [10.871071, 0.0, 1.131707], [4.744071, 1.5195, 1.131707], [0.016738, 0.0, 4.388814], [6.143738, 1.5195, 4.388814]]}, "structure_after_relaxing_A": {"symbols": ["O", "O", "O", "O", "O", "O", "O", "O", "O", "O", "O", "O", "Al", "Al", "Al", "Ga", "Ga", "Ga", "Ga", "Ga"], "cell": [[12.254, 0.0, 0.0], [0.0, 3.039, 0.0], [-1.423292, 0.0, 5.519195]], "positions": [[1.825313, -0.0, 0.659228], [7.900598, 1.5195, 0.622212], [5.755457, 0.0, 1.426624], [11.926111, 1.5195, 1.457805], [9.458773, -0.0, 2.363012], [3.350921, 1.5195, 2.402538], [1.378149, 0.0, 3.118482], [7.427922, 1.5195, 3.07997], [5.038963, -0.0, 4.065921], [-1.004961, 1.5195, 4.092087], [8.993868, 0.0, 4.934544], [2.890735, 1.5195, 4.872104], [7.610368, -0.0, 1.720552], [1.530767, 1.5195, 1.757327], [3.196679, 0.0, 3.770167], [9.319588, 1.5195, 3.781582], [10.911313, 0.0, 1.178466], [4.745164, 1.5195, 1.137482], [-0.000288, 0.0, 4.392898], [6.051638, 1.5195, 4.358943]]}}], "superlattice": {"thicknesses_A": {"β-Al₀.₇₅Ga₁.₂₅O₃": 13.8, "β-In₀.₂₅Ga₁.₇₅O₃": 14.4}, "atoms_held": [1, 4, 7, 10, 13, 16, 19, 21, 23, 25, 26, 28, 31, 34, 37, 39, 41, 44, 46, 48, 51, 53, 54, 56, 58, 60, 63, 66, 69, 72, 75, 78, 80, 82, 85, 88, 91, 93, 95, 98], "structure_before_relaxing_A": {"symbols": ["O", "O", "O", "O", "O", "O", "O", "O", "O", "O", "O", "O", "O", "O", "O", "O", "O", "O", "O", "O", "O", "O", "O", "O", "O", "O", "O", "O", "O", "O", "Al", "Al", "Al", "Al", "Al", "Al", "Al", "Al", "Ga", "Ga", "Ga", "Ga", "Ga", "Ga", "Ga", "Ga", "Ga", "Ga", "Ga", "Ga", "O", "O", "O", "O", "O", "O", "O", "O", "O", "O", "O", "O", "O", "O", "O", "O", "O", "O", "O", "O", "O", "O", "O", "O", "O", "O", "O", "O", "O", "O", "In", "In", "Ga", "Ga", "Ga", "Ga", "Ga", "Ga", "Ga", "Ga", "Ga", "Ga", "Ga", "Ga", "Ga", "Ga", "Ga", "Ga", "Ga", "Ga"], "cell": [[12.254, 0.0, 0.0], [0.0, 3.039, 0.0], [5.32376, 0.0, 28.223342]], "positions": [[1.825313, 0.0, 0.659228], [12.656021, 0.0, 6.178423], [11.232729, 0.0, 11.697618], [7.900598, 1.5195, 0.622212], [6.477306, 1.5195, 6.141407], [5.054014, 1.5195, 11.660602], [5.755457, 0.0, 1.426624], [4.332165, 0.0, 6.945819], [2.908873, 0.0, 12.465014], [11.926111, 1.5195, 1.457805], [10.502819, 1.5195, 6.977], [9.079527, 1.5195, 12.496195], [9.458773, 0.0, 2.363012], [8.035481, 0.0, 7.882207], [6.612189, 0.0, 13.401402], [3.350921, 1.5195, 2.402538], [1.927629, 1.5195, 7.921733], [12.758337, 1.5195, 13.440928], [1.378149, 0.0, 3.118482], [12.208857, 0.0, 8.637677], [7.427922, 1.5195, 3.07997], [6.00463, 1.5195, 8.599165], [5.038963, 0.0, 4.065921], [3.615671, 0.0, 9.585116], [11.249039, 1.5195, 4.092087], [9.825747, 1.5195, 9.611282], [8.993868, 0.0, 4.934544], [7.570576, 0.0, 10.453739], [2.890735, 1.5195, 4.872104], [13.721443, 1.5195, 10.391299], [7.610368, 0.0, 1.720552], [6.187076, 0.0, 7.239747], [4.763784, 0.0, 12.758942], [1.530767, 1.5195, 1.757327], [12.361475, 1.5195, 7.276522], [10.938183, 1.5195, 12.795717], [3.196679, 0.0, 3.770167], [1.773387, 0.0, 9.289362], [9.319588, 1.5195, 3.781582], [7.896296, 1.5195, 9.300777], [10.911313, 0.0, 1.178466], [9.488021, 0.0, 6.697661], [8.064729, 0.0, 12.216856], [4.745164, 1.5195, 1.137482], [3.321872, 1.5195, 6.656677], [14.15258, 1.5195, 12.175872], [12.253712, 0.0, 4.392898], [10.83042, 0.0, 9.912093], [6.051638, 1.5195, 4.358943], [4.628346, 1.5195, 9.878138], [9.9356, 0.0, 17.33864], [8.586796, 0.0, 23.108782], [3.848745, 1.5195, 17.177609], [14.753941, 1.5195, 22.947751], [13.576413, 0.0, 18.052137], [12.227609, 0.0, 23.822279], [7.654547, 1.5195, 18.171244], [6.305743, 1.5195, 23.941386], [5.432289, 0.0, 19.29986], [16.337485, 0.0, 25.070002], [11.394551, 1.5195, 19.194223], [10.045747, 1.5195, 24.964365], [10.711484, 0.0, 14.14733], [9.36268, 0.0, 19.917472], [8.013876, 0.0, 25.687614], [4.641461, 1.5195, 14.288255], [15.546657, 1.5195, 20.058397], [14.197853, 1.5195, 25.828539], [14.500553, 0.0, 15.148655], [13.151749, 0.0, 20.918797], [11.802945, 0.0, 26.688939], [8.487166, 1.5195, 15.269346], [7.138362, 1.5195, 21.039488], [5.789558, 1.5195, 26.80963], [6.251075, 0.0, 16.105149], [4.902271, 0.0, 21.875291], [15.807467, 0.0, 27.645433], [12.209907, 1.5195, 15.972559], [10.861103, 1.5195, 21.742701], [9.512299, 1.5195, 27.512843], [15.6386, 0.0, 18.521457], [14.289796, 0.0, 24.291599], [9.526037, 1.5195, 18.516508], [8.177233, 1.5195, 24.28665], [12.591186, 0.0, 14.811917], [11.242382, 0.0, 20.582059], [9.893578, 0.0, 26.352201], [6.5839, 1.5195, 14.950334], [5.235096, 1.5195, 20.720476], [16.140292, 1.5195, 26.490618], [6.667025, 0.0, 17.898431], [5.318221, 0.0, 23.668573], [12.589609, 1.5195, 17.765835], [11.240805, 1.5195, 23.535977], [9.469215, 0.0, 15.550436], [8.120411, 0.0, 21.320578], [6.771607, 0.0, 27.09072], [3.225998, 1.5195, 15.481237], [14.131194, 1.5195, 21.251379], [12.78239, 1.5195, 27.021521]]}, "structure_after_relaxing_A": {"symbols": ["O", "O", "O", "O", "O", "O", "O", "O", "O", "O", "O", "O", "O", "O", "O", "O", "O", "O", "O", "O", "O", "O", "O", "O", "O", "O", "O", "O", "O", "O", "Al", "Al", "Al", "Al", "Al", "Al", "Al", "Al", "Ga", "Ga", "Ga", "Ga", "Ga", "Ga", "Ga", "Ga", "Ga", "Ga", "Ga", "Ga", "O", "O", "O", "O", "O", "O", "O", "O", "O", "O", "O", "O", "O", "O", "O", "O", "O", "O", "O", "O", "O", "O", "O", "O", "O", "O", "O", "O", "O", "O", "In", "In", "Ga", "Ga", "Ga", "Ga", "Ga", "Ga", "Ga", "Ga", "Ga", "Ga", "Ga", "Ga", "Ga", "Ga", "Ga", "Ga", "Ga", "Ga"], "cell": [[12.254, 0.0, 0.0], [0.0, 3.039, 0.0], [5.32376, 0.0, 28.223342]], "positions": [[1.827426, 0.0, 0.641859], [12.656021, 0.0, 6.178423], [11.212474, -0.0, 11.707501], [7.896296, 1.5195, 0.632581], [6.477306, 1.5195, 6.141407], [5.074058, 1.5195, 11.683491], [5.750862, 0.0, 1.391805], [4.332165, 0.0, 6.945819], [2.932154, -0.0, 12.505346], [11.925581, 1.5195, 1.453634], [10.502819, 1.5195, 6.977], [9.055939, 1.5195, 12.512715], [9.460229, 0.0, 2.357078], [8.035481, 0.0, 7.882207], [6.638585, -0.0, 13.469526], [3.350193, 1.5195, 2.394456], [1.927629, 1.5195, 7.921733], [12.761043, 1.5195, 13.422794], [1.377714, 0.0, 3.112134], [12.208857, 0.0, 8.637677], [7.424604, 1.5195, 3.078053], [6.00463, 1.5195, 8.599165], [5.040966, 0.0, 4.053574], [3.615671, 0.0, 9.585116], [11.249643, 1.5195, 4.091822], [9.825747, 1.5195, 9.611282], [8.993868, 0.0, 4.934544], [7.568294, -0.0, 10.461235], [2.890735, 1.5195, 4.872104], [13.734609, 1.5195, 10.400023], [7.606921, -0.0, 1.730238], [6.187076, 0.0, 7.239747], [4.801913, -0.0, 12.803268], [1.529696, 1.5195, 1.741441], [12.361475, 1.5195, 7.276522], [10.907411, 1.5195, 12.811176], [3.193605, 0.0, 3.766178], [1.773387, 0.0, 9.289362], [9.325417, 1.5195, 3.779813], [7.896296, 1.5195, 9.300777], [10.913615, 0.0, 1.161565], [9.488021, 0.0, 6.697661], [8.051053, -0.0, 12.236116], [4.731934, 1.5195, 1.118669], [3.321872, 1.5195, 6.656677], [14.178276, 1.5195, 12.184116], [12.253712, 0.0, 4.392898], [10.828125, -0.0, 9.92076], [6.051638, 1.5195, 4.358943], [4.634223, 1.5195, 9.896196], [9.915065, 0.0, 17.326215], [8.586796, 0.0, 23.108782], [3.864149, 1.5195, 17.165817], [14.753941, 1.5195, 22.947751], [13.576413, 0.0, 18.052137], [12.224535, 0.0, 23.8133], [7.654547, 1.5195, 18.171244], [6.311522, 1.5195, 23.950277], [5.432289, 0.0, 19.29986], [16.324382, 0.0, 25.052331], [11.394551, 1.5195, 19.194223], [10.05386, 1.5195, 24.975767], [10.728868, 0.0, 14.152059], [9.36268, 0.0, 19.917472], [8.036356, -0.0, 25.711162], [4.631671, 1.5195, 14.156136], [15.546657, 1.5195, 20.058397], [14.190202, 1.5195, 25.848771], [14.513026, -0.0, 15.195747], [13.151749, 0.0, 20.918797], [11.839897, 0.0, 26.68631], [8.444434, 1.5195, 15.242005], [7.138362, 1.5195, 21.039488], [5.771879, 1.5195, 26.774882], [6.21513, 0.0, 16.086635], [4.902271, 0.0, 21.875291], [15.779002, 0.0, 27.613828], [12.206275, 1.5195, 15.981807], [10.861103, 1.5195, 21.742701], [9.590085, 1.5195, 27.559737], [15.6386, 0.0, 18.521457], [14.272001, -0.0, 24.295871], [9.526037, 1.5195, 18.516508], [8.189502, 1.5195, 24.292974], [12.611005, -0.0, 14.838693], [11.242382, 0.0, 20.582059], [9.924164, -0.0, 26.377028], [6.517341, 1.5195, 14.918707], [5.235096, 1.5195, 20.720476], [16.128599, 1.5195, 26.456145], [6.660698, 0.0, 17.88516], [5.318221, 0.0, 23.668573], [12.596094, 1.5195, 17.769598], [11.240805, 1.5195, 23.535977], [9.448643, 0.0, 15.535757], [8.120411, 0.0, 21.320578], [6.753382, 0.0, 27.070115], [3.27715, 1.5195, 15.442667], [14.131194, 1.5195, 21.251379], [12.797491, 1.5195, 27.084203]]}}, "run_times": ["r²SCAN relaxation of a strained layer in the DFT code (20 atoms): 48 s on 16 vCPUs (AMD EPYC).", "r²SCAN bands and permittivity of a strained layer in the DFT code (20 atoms): 403 s on 16 vCPUs (AMD EPYC).", "r²SCAN, HSE06, dielectric-dependent hybrid and spin–orbit levels of a strained layer in the DFT code (20 atoms): 144 s on 16 vCPUs (Intel Xeon).", "r²SCAN relaxation of a strained layer in the DFT code (20 atoms): 44 s on 16 vCPUs (AMD EPYC).", "r²SCAN bands and permittivity of a strained layer in the DFT code (20 atoms): 68 s on 16 vCPUs (AMD EPYC).", "r²SCAN, HSE06, dielectric-dependent hybrid and spin–orbit levels of a strained layer in the DFT code (20 atoms): 65 s on 16 vCPUs (AMD EPYC).", "r²SCAN relaxation of the superlattice (100 atoms): 172 s on 16 vCPUs (Intel Xeon)."]}